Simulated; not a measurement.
{"formula": "Ca3Ni7Pd2", "space_group": "R-3m", "property": "electric field gradients and quadrupole couplings", "method": {"name": "r²SCAN", "program": "our DFT code", "known_error": "In our tests on 74 crystals, none a known magnet or with a U, 83 quadrupole couplings lay typically 10% from the measured ones, but small ones can be far off, and in four salts with nearly degenerate d orbitals Fe's Mössbauer splittings were mostly 1.6 to 3 times too large."}, "notes": ["The gradients are for atoms at rest. Vzz is the tensor's principal value of largest size. A coupling is the size of eQVzz/h, for the isotope's tabulated quadrupole moment Q (Stone, IAEA, INDC(NDS)-0833, 2021). A site's number counts its element's sites in the structure's order.", "The gradient at Pd is what is left of large parts that cancel. In our repeats of gradients over 0.3 × 10²¹ V/m² that passed our other checks, our DFT code's and VASP's sizes differed by over a quarter at 3 of 36 sites of Pd and 12 of 55 of Pt.", "The gradients are those of the magnetic state, whose order, uneven filling of the orbitals or slight distortion can give a site a gradient or an asymmetry that the structure's symmetry forbids. Where it makes a site's atoms differ, the largest is given. An NQR line leaves out the hyperfine field of that order, which would split it.", "The remaining notes are on the crystal's structure and ground state.", "r²SCAN can give a metal moments that are too large, or that the real one lacks, and can choose the wrong order."], "caution": "Some of these results are doubtful; see the notes after them.", "structure": {"cell": {"a": 5.014, "c": 24.886}, "sites": [["Ca", "3a", 0, 0, 0], ["Ca", "6c", 0, 0, 0.1404], ["Ni", "3b", 0, 0, 0.5], ["Ni", "18h", 0.1658, 0.8342, 0.4188], ["Pd", "6c", 0, 0, 0.3322]], "relaxed_in": "r²SCAN", "starting_structure": "a calculated one from the Open Quantum Materials Database"}, "values": {"sites": {"Ca1": {"Vzz_1e21_V_per_m2": 3.61, "asymmetry": 0.0, "Vzz_axis": "along c", "isotope": "43Ca", "quadrupole_coupling_size_MHz": 3.56, "highest_NQR_line_MHz": 0.763}, "Ca2": {"Vzz_1e21_V_per_m2": 0.23, "asymmetry": 0.0, "Vzz_axis": "along c", "isotope": "43Ca", "quadrupole_coupling_size_MHz": 0.229, "highest_NQR_line_MHz": 0.049}, "Ni1": {"Vzz_1e21_V_per_m2": -1.31, "asymmetry": 0.0, "isotope": "61Ni", "quadrupole_coupling_size_MHz": 5.11, "highest_NQR_line_MHz": 2.56}, "Ni2": {"Vzz_1e21_V_per_m2": -0.73, "asymmetry": 0.62, "isotope": "61Ni", "quadrupole_coupling_size_MHz": 2.87, "highest_NQR_line_MHz": 1.53}, "Pd": {"Vzz_1e21_V_per_m2": -4.29, "asymmetry": 0.0, "isotope": "105Pd", "quadrupole_coupling_size_MHz": 68.5, "highest_NQR_line_MHz": 20.5}}}, "ground_state": {"method": "r²SCAN", "program": "our DFT code", "energy_above_hull_meV_per_atom": 63, "magnetic_order": "ferromagnetic", "kind_of_order_is_decided_in_this_method": false}, "notes_on_the_results": {"notes": ["The gradient at Ni1 and Ni2 is less sure than the known error says. In our repeats of gradients over 0.3 × 10²¹ V/m² that passed our other checks, our DFT code's and VASP's sizes differed by over a quarter at 17 of 48 sites of Ni and 12 of 44 of Ir, against 4% of all others.", "At Ni1, Ni2 and Pd, a coarser mesh of k-points may change the gradient by up to a quarter, or by 0.04 × 10²¹ V/m² where it is small.", "The remaining notes are on the crystal's structure and ground state.", "The magnetic order is undecided, since the lowest states are too close to rank with confidence."]}, "run_times": {"this_property": ["Our DFT code, r²SCAN single point with electric field gradients, 2 runs (12 atoms, spin-polarised): 27 s (500 k-points) and 53 s (1,323 k-points) on 16 vCPUs (AMD EPYC)."]}}